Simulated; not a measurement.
{"title": "the dangling bond of (*Ge)₂(*SiH)Ge• taking F from CH₂F₂, on Si₀.₅Ge₀.₅(100)-(2×1), with one H on each dimer atom", "sort": "a dangling bond's halogenation", "process": "chemical etching, by neutral molecules or atoms in a vacuum, with no ions, light or solvent", "equation": "(*Ge)₂(*SiH)Ge• + CH₂F₂(g) → (*Ge)₂(*SiH)GeF + CH₂F(g)", "notation": "A star marks an atom that is bound to the rest of the solid, a dot a dangling bond, and (g) one molecule or atom in the gas.", "surface": "Si₀.₅Ge₀.₅(100)-(2×1), with one H on each dimer atom. On the reacting Ge atom, H was taken off, which leaves a dangling bond.", "molecules": ["CH₂F₂, difluoromethane"], "series": [{"series": "A dangling bond takes a halogen from a molecule (the surface: Si₀.₅Ge₀.₅(100)-(2×1), with one H on each dimer atom; the site: 1; the atom's end groups: none; the atom's bonds to the solid: 3)", "what_changes": "the etchant", "here": "CH₂F₂"}, {"series": "A dangling bond takes a halogen from a molecule (the etchant: CH₂F₂; the atom's end groups: none; the atom's bonds to the solid: 3)", "what_changes": "the surface and its site", "here": "Si₀.₅Ge₀.₅(100)-(2×1), with one H on each dimer atom; site 1; (*Ge)₂(*SiH)Ge"}], "method": {"slab": "The slab was cut from the bulk crystal, with 7 atomic layers and an H-capped back. The lowest 2 layers and their H are held. For this record DFT relaxed all but the 32 held atoms of the slab's 79 (Ge₂₈Si₂₈H₂₃), in a periodic cell of 11.07 by 11.07 Å at 90° (1.22 nm²) that is 27.5 Å high. The cell's sides and the held atoms' places were set beforehand, with our DFT code, another plane-wave PAW code.", "dft": "Plane-wave PAW DFT in VASP 6.6.1, with a cutoff of 500 eV, a 2×2 mesh of k-points shifted from Γ by 0.5 and 0.5 of a step, Gaussian smearing of 0.01 eV and a dipole correction. Each gas is one molecule in a box, at the same cutoff. The PAW datasets are VASP's C_GW_new, F_GW_new, Ge_GW, Ge_d, H_GW and Si, whose projectors are applied in real space on slabs. Of an element's two, the one with the d shell as valence is for its atoms in the bonds that the search named, those that leave, those bound to N, O or F before the step, and a gas's. Structures were converged on r²SCAN+rVV10's own forces, to 0.03 eV/Å unless a doubt says otherwise, by our optimiser, in which a learned potential only chooses the next point. Each energy is then a single point from a fresh start, with its total moment held at a whole number. Where a closed shell on a slab had orbitals that polarise easily, or a narrow gap, a start with opposed moments was tried too, and a triplet if that won, if the gap was narrow or, in r²SCAN+rVV10, if one atom had filled and empty levels close together. A molecule with a small gap was tried at other total moments. Other methods began from r²SCAN+rVV10's moments, and on a slab kept an open shell's total. The lowest state is given, and that search can miss a lower one. The values in HSE06-D3(BJ), rev-vdW-DF2 and RPBE are such single points on r²SCAN+rVV10's structures, and not those methods' own minima or saddles. RPBE has no dispersion term, so can put a state that dispersion binds, as it does a large adsorbed molecule, far too high. Short launches in RPBE start each run, seed its spins, and print the charges of r²SCAN+rVV10's orbitals, which they then hold still. Their energies and forces, of which VASP can warn, aren't used. HSE06's exact exchange is on VASP's coarser grid (PRECFOCK = Fast), which by an estimate puts about 1% of such cases off by 0.02 to 0.05 eV, or over 10% of a small value.", "search": "Paths were searched with the potential PET-MAD (PET-MAD-S 1.6, learned from r²SCAN without spin), with D3(BJ) added. From 1 choice of reacting atoms it relaxed 112 poses with the bonds half made, tried to climb from 17 of them to saddles, and drove the bonds from 26 other starts, and found 1 path. 2 of the lowest paths were then tried in DFT. The record gives one that runs downhill from the gas if there is one, and otherwise the lowest, preferring those without side reactions. Each saddle has a negative curvature in DFT, and was followed down on both sides. A lower path, or another reaction altogether, may exist. Any barrier between the gas and the path's start wasn't searched for in DFT. Beside those counts, a second search from 40 new starts, with another learned potential, offered DFT two further paths. The path that is given came from it. The lowest product was also sought by a second search, from new starts.", "clusters": "A value “on a cluster” is the slab's in HSE06-D3(BJ), plus the named method's less HSE06-D3(BJ)'s on CH11F2Ge3Si, which is cut from each structure around the reacting atoms, with H on its 8 cut bonds. A gas is its own cluster. Those runs are PySCF's, all-electron and scalar-relativistic (X2C), with density fitting and no counterpoise correction. The functionals are in x2c-TZVPPall with added diffuse functions, and the VV10 and rVV10 terms are evaluated on densities that were converged without them. CCSD(T) is on restricted Hartree–Fock orbitals in x2c-TZVPPall, with a frozen core, and without the empty natural orbitals that MP2 and HSE06 hardly fill. MP2 adds those orbitals and the step to x2c-QZVPPall with diffuse functions, without extrapolating. Whatever the cluster leaves out, such as most of a molecule's binding by dispersion, stays the hybrid's. As a test of the cut, the change from r²SCAN+rVV10 to HSE06-D3(BJ) in the barrier differs by 0.01 eV between cluster and slab, or 1% of that value. In six steps of deposition, ωB97M-V's values on a cluster lay a mean 0.07 eV (6%) from its values on the whole slab in our DFT code, mostly binding more, and 0.19 eV (25%) for one adsorption.", "zero_point_terms": "They are harmonic, from the vibrations of 10 atoms at and around the reacting bonds, with all the others held. DFT's are from central differences of 0.03 Å, which soften the turning of an X–H, so that a free H₂'s or HF's reads up to about 200i cm⁻¹. "}, "known_errors": ["For five abstractions of H from silanes and germane by H or Br atoms in the gas, whose measured activation energies are 0.03 to 0.22 eV, r²SCAN+rVV10 and HSE06-D3(BJ) gave no barrier, and CCSD(T) on r²SCAN+rVV10's paths was 67% too low, so all missed our mark. These checks, and any counts of repeated searches, are from calculations in our DFT code, another code. The quickest 26 of 28 steps that were searched afresh in both codes had the same sort of outcome, though in one a search found only a part of the path. Their r²SCAN+rVV10 barriers and other energies differed by a mean 0.018 eV (under 2%), and by at most 0.05 eV but for two reaction energies (0.13 and 0.28 eV), whose searches probably found different products. The other 2 weren't compared.", "In a random 44 steps with a whole barrier, a harder search from another seed moved that by a mean 0.04 eV (3%), and lowered no highest saddle by over 0.05 eV, but in two it found only a barrier 0.3 or 0.5 eV (5 or 48%) higher. Of eight with a partial or stray path, it lowered one by 1.05 eV (75% of those barriers' mean). Of 11 with no barrier, it gave a saddle in one. ", "Energies are electronic ones, extrapolated to no smearing, with no zero-point, thermal or entropy terms and no spin–orbit coupling. They hold for this slab and coverage, and the slab's size wasn't varied for this case."], "doubts": ["Semilocal DFT spreads an unpaired electron too widely, which usually lowers a radical's barriers, and can remove them.", "The alloy is one random arrangement, with each layer half Ge and every dimer Si–Ge, whereas Ge gathers at a real face."], "reacting_bonds": {"mechanism_searched": "The reacting Ge atom takes F from the molecule, whose rest leaves as a radical. Its taking H instead wasn't searched, and may be easier.", "site_and_mechanism": "directly", "bonds_to_form": ["Ge52–F83"], "bonds_to_break": ["F83–C80"]}, "outcome": "One saddle was found on the path.", "values": [{"quantity": "barrier", "definition": "The energy of the saddle less that of the adsorbed complex. The path itself starts 0.11 eV above the latter, and no barrier between those two was calculated.", "eV": {"r²SCAN+rVV10": 1.22, "CCSD(T) on a cluster": null, "HSE06-D3(BJ)": 1.46, "rev-vdW-DF2": 1.05, "RPBE": 1.02, "ωB97M-V on a cluster": 1.65}, "agreement": "The slab's 3 methods with dispersion span 0.41 eV, or 34% of r²SCAN+rVV10's value.", "zero_point_term_to_add_eV": {"r²SCAN+rVV10": -0.1}}, {"quantity": "saddle's energy from the gas", "definition": "The energy of the saddle less that of the reactants apart. It's negative where the saddle lies below the gas's level.", "eV": {"r²SCAN+rVV10": 1.0, "CCSD(T) on a cluster": null, "HSE06-D3(BJ)": 1.28, "rev-vdW-DF2": 0.86, "RPBE": 1.19, "ωB97M-V on a cluster": 1.46}, "agreement": "The slab's 3 methods with dispersion agree on the sign, and span 0.42 eV, or 42% of r²SCAN+rVV10's value. RPBE, without dispersion, has the same sign as r²SCAN+rVV10.", "zero_point_term_to_add_eV": {"r²SCAN+rVV10": -0.08}}, {"quantity": "reverse barrier", "definition": "The energy of the saddle less that of the path's end.", "eV": {"r²SCAN+rVV10": 0.97, "CCSD(T) on a cluster": null, "HSE06-D3(BJ)": 1.05, "rev-vdW-DF2": 0.63, "RPBE": 0.61, "ωB97M-V on a cluster": 1.27}, "agreement": "The slab's 3 methods with dispersion span 0.42 eV, or 43% of r²SCAN+rVV10's value.", "zero_point_term_to_add_eV": {"r²SCAN+rVV10": 0.03}}, {"quantity": "largest rise", "definition": "Each method's own largest rise from one state to a later one, between the reactants and the products, among the states that it calculated. In r²SCAN+rVV10 it's from the adsorbed complex to the saddle.", "eV": {"r²SCAN+rVV10": 1.22, "CCSD(T) on a cluster": null, "HSE06-D3(BJ)": 1.46, "rev-vdW-DF2": 1.05, "RPBE": 1.19, "ωB97M-V on a cluster": 1.65}, "agreement": "The slab's 3 methods with dispersion span 0.41 eV, or 34% of r²SCAN+rVV10's value.", "zero_point_term_to_add_eV": {"r²SCAN+rVV10": -0.1}}, {"quantity": "adsorption energy", "definition": "The energy of the adsorbed complex less that of the reactants apart. It's negative where the gas binds, before it reacts. Only places near the reacting sites were searched.", "eV": {"r²SCAN+rVV10": -0.22, "CCSD(T) on a cluster": -0.17, "HSE06-D3(BJ)": -0.18, "rev-vdW-DF2": -0.19, "RPBE": 0.17, "ωB97M-V on a cluster": -0.19}, "agreement": "The slab's 3 methods with dispersion agree on the sign, and span 0.04 eV, or 18% of r²SCAN+rVV10's value. RPBE, without dispersion, has the opposite sign to r²SCAN+rVV10.", "zero_point_term_to_add_eV": {"r²SCAN+rVV10": 0.02}}, {"quantity": "reaction energy", "definition": "The energy of the products apart less that of the reactants apart. It's negative where the step releases energy. The surface after was relaxed from this path's end, and may not be in its lowest form.", "eV": {"r²SCAN+rVV10": 0.29, "CCSD(T) on a cluster": 0.4, "HSE06-D3(BJ)": 0.44, "rev-vdW-DF2": 0.45, "RPBE": 0.42, "ωB97M-V on a cluster": 0.42}, "agreement": "The slab's 3 methods with dispersion agree on the sign, and span 0.16 eV, or 55% of r²SCAN+rVV10's value. RPBE, without dispersion, has the same sign as r²SCAN+rVV10.", "zero_point_term_to_add_eV": {"r²SCAN+rVV10": -0.17}}, {"quantity": "reaction energy before anything leaves", "definition": "The energy of the path's end less that of the reactants apart.", "eV": {"r²SCAN+rVV10": 0.03, "CCSD(T) on a cluster": 0.18, "HSE06-D3(BJ)": 0.23, "rev-vdW-DF2": 0.23, "RPBE": 0.57, "ωB97M-V on a cluster": 0.19}, "agreement": "The slab's 3 methods with dispersion agree on the sign, and span 0.20 eV.", "zero_point_term_to_add_eV": {"r²SCAN+rVV10": -0.12}}, {"quantity": "desorption energy of what leaves", "definition": "The energy of the products apart less that of the path's end. It includes the surface's relaxation afterwards, and no barrier to it was searched for.", "eV": {"r²SCAN+rVV10": 0.26, "CCSD(T) on a cluster": 0.22, "HSE06-D3(BJ)": 0.21, "rev-vdW-DF2": 0.22, "RPBE": -0.16, "ωB97M-V on a cluster": 0.23}, "agreement": "The slab's 3 methods with dispersion agree on the sign, and span 0.05 eV, or 19% of r²SCAN+rVV10's value. RPBE, without dispersion, has the opposite sign to r²SCAN+rVV10.", "zero_point_term_to_add_eV": {"r²SCAN+rVV10": -0.05}}], "rate_constants": {"about": "log₁₀ of rates in s⁻¹ over one saddle at one site, by harmonic transition-state theory. Each takes its method's energies, and r²SCAN+rVV10's quantum vibrations of the atoms that the zero-point terms cover, with those under 50 cm⁻¹ raised to that. The spread is that of the methods with dispersion. It isn't the whole error, since tunnelling, other paths, anharmonic motion and the other atoms' entropy are left out. None is given where a barrier is too low for the theory, or from a molecule that the method binds by under 3kT. They haven't been checked against measurements, and aren't rates of growth or etching.", "tables": [{"of": "From the gas over the saddle. It's for a free site and an ideal gas at 1 Torr, and holds while adsorbed molecules mostly desorb again. None is given where they would mostly fill the site.", "rates": [{"celsius": 25, "log10_per_second": {"r²SCAN+rVV10": -13.5, "HSE06-D3(BJ)": -18.2, "rev-vdW-DF2": -11.1, "RPBE": -16.6, "ωB97M-V on a cluster": -21.3}, "spread_in_decades": 10.2}, {"celsius": 250, "log10_per_second": {"r²SCAN+rVV10": -6.3, "HSE06-D3(BJ)": -9.0, "rev-vdW-DF2": -4.9, "RPBE": -8.1, "ωB97M-V on a cluster": -10.7}, "spread_in_decades": 5.8}, {"celsius": 600, "log10_per_second": {"r²SCAN+rVV10": -2.1, "HSE06-D3(BJ)": -3.8, "rev-vdW-DF2": -1.3, "RPBE": -3.2, "ωB97M-V on a cluster": -4.8}, "spread_in_decades": 3.5}]}, {"of": "From the adsorbed complex over the saddle. The molecule can desorb instead, so this doesn't rank gases by how readily they react.", "rates": [{"celsius": 25, "log10_per_second": {"r²SCAN+rVV10": -6.5, "HSE06-D3(BJ)": -10.5, "rev-vdW-DF2": -3.7, "RPBE": null, "ωB97M-V on a cluster": -13.7}, "spread_in_decades": 10.0}, {"celsius": 250, "log10_per_second": {"r²SCAN+rVV10": 1.9, "HSE06-D3(BJ)": -0.5, "rev-vdW-DF2": 3.4, "RPBE": null, "ωB97M-V on a cluster": -2.3}, "spread_in_decades": 5.7}]}, {"of": "Backwards from the path's end over the saddle. The molecule can desorb instead, so this doesn't rank gases by how readily they react.", "rates": [{"celsius": 25, "log10_per_second": {"r²SCAN+rVV10": -4.4, "HSE06-D3(BJ)": -5.8, "rev-vdW-DF2": 1.3, "RPBE": null, "ωB97M-V on a cluster": -9.4}, "spread_in_decades": 10.7}, {"celsius": 250, "log10_per_second": {"r²SCAN+rVV10": 2.8, "HSE06-D3(BJ)": 2.0, "rev-vdW-DF2": 6.1, "RPBE": null, "ωB97M-V on a cluster": 0.0}, "spread_in_decades": 6.1}]}]}, "notes": ["A separate search over sites and conformers found no product of this equation alone that lies more than 0.05 eV below this path's.", "CCSD(T) on a cluster gave no energy for the saddle. Its largest single excitations are too strong for one reference to be trusted."], "states": {"about": "All of these are r²SCAN+rVV10's, unless a key names another method. An atom's number is its place in the cell, and a bonded neighbour is any atom within about 1.3 times the sum of the covalent radii, which at a saddle can be a mere contact. Energies count from the surface before the step, with any arriving gas far away. An imaginary wavenumber is from DFT's curvature along a direction that the optimiser's model gave, so its size is roughly a lower limit. Stiff vibrations are the harmonic ones above 1300 cm⁻¹, of the atoms around the reacting bonds alone. An atom's moment is that within its Voronoi cell. A slab's gap and edges are those of the whole thin slab at its k-points, surface states and underside included, so they aren't the material's own. Those points omit Γ, so they can overstate even the slab's gap, and serve only to compare states. Where a molecule has no bound empty level, its LUMO is a state of its box. The dipole is the whole cell's, and is positive where its positive end is on top. Bader's charges are left out where their basins were doubtful, and on a slab with covalent bonds between like atoms, where their signs can mislead. Hirshfeld's are on another scale, and are usually several times smaller. ", "in_order": [{"state": "the surface before the step", "is": "a minimum", "stiff_vibrations_per_cm": [2156], "bonded_neighbours_Å": {"Ge52": "Ge44 2.45, Ge45 2.45, Si49 2.46"}, "hirshfeld_charges_e": {"Ge52": 0.01}, "moments_muB": {"cell": 1.0, "Ge52": 0.59}, "gap_eV": {"r²SCAN+rVV10": 0.89, "HSE06-D3(BJ)": 1.24}, "band_edges_from_the_vacuum_eV": {"r²SCAN+rVV10": {"highest_filled": -4.99, "lowest_empty": -4.1}, "HSE06-D3(BJ)": {"highest_filled": -5.15, "lowest_empty": -3.92}}, "dipole_e_Å": -0.01}, {"state": "the arriving gas", "is": "a molecule of CH₂F₂", "lengths_Å": {"F83–C80": 1.36}, "stiff_vibrations_per_cm": [1437, 1518, 3028, 3103], "bonded_neighbours_Å": {"C80": "H81 1.09, H82 1.09, F83 1.36, F84 1.36", "F83": "C80 1.36"}, "hirshfeld_charges_e": {"C80": 0.13, "F83": -0.12}, "homo_lumo_gap_eV": {"r²SCAN+rVV10": 8.4, "HSE06-D3(BJ)": 9.16}}, {"state": "the adsorbed complex", "is": "a minimum off the path, the lowest that was found with the gas whole, which may lie at another site", "energy_eV": -0.22, "lengths_Å": {"F83–C80": 1.37, "F83–Ge45": 3.26, "F83–Si48": 3.32}, "stiff_vibrations_per_cm": [1431, 1509, 2153, 3032, 3112], "bonded_neighbours_Å": {"Ge45": "Si53 2.39, Si37 2.41, Si40 2.44, Ge52 2.45", "Si48": "Si35 2.36, Si55 2.36, Si40 2.40, Ge56 2.41", "C80": "H82 1.09, H81 1.09, F84 1.36, F83 1.37", "F83": "C80 1.37"}, "hirshfeld_charges_e": {"Ge45": -0.01, "Si48": 0.0, "C80": 0.13, "F83": -0.08}, "moments_muB": {"cell": 1.0, "Ge52": 0.57}, "gap_eV": {"r²SCAN+rVV10": 0.89, "HSE06-D3(BJ)": 1.24}, "dipole_e_Å": 0.19}, {"state": "the path's start", "is": "a minimum", "energy_eV": -0.11, "lengths_Å": {"Ge52–F83": 3.6, "F83–C80": 1.36}}, {"state": "the saddle", "is": "a saddle", "energy_eV": 1.0, "lengths_Å": {"Ge52–F83": 2.05, "F83–C80": 1.78}, "angles_deg": {"C80–F83–Ge52": 157}, "imaginary_wavenumber_per_cm": 635, "stiff_vibrations_per_cm": [1474, 2154, 3118, 3266], "bonded_neighbours_Å": {"Ge52": "F83 2.05, Ge45 2.45, Ge44 2.45, Si49 2.47", "C80": "H82 1.08, H81 1.08, F84 1.33, F83 1.78", "F83": "C80 1.78, Ge52 2.05"}, "hirshfeld_charges_e": {"Ge52": 0.1, "C80": 0.11, "F83": -0.19}, "moments_muB": {"cell": 1.0, "C80": 0.32, "Ge52": 0.26}, "gap_eV": {"r²SCAN+rVV10": 0.72, "HSE06-D3(BJ)": 0.98}, "dipole_e_Å": 0.31}, {"state": "the path's end", "is": "a minimum", "energy_eV": 0.03, "lengths_Å": {"Ge52–F83": 1.77, "F83–C80": 3.01}, "stiff_vibrations_per_cm": [1445, 2164, 3117, 3278], "bonded_neighbours_Å": {"Ge52": "F83 1.77, Ge44 2.44, Ge45 2.45, Si49 2.46", "C80": "H81 1.08, H82 1.08, F84 1.35", "F83": "Ge52 1.77"}, "hirshfeld_charges_e": {"Ge52": 0.18, "C80": 0.02, "F83": -0.26}, "moments_muB": {"cell": 1.0, "C80": 0.73}, "gap_eV": {"r²SCAN+rVV10": 1.64, "HSE06-D3(BJ)": 2.03}, "dipole_e_Å": -0.01}, {"state": "the surface after the step", "is": "a minimum", "lengths_Å": {"Ge52–F83": 1.77}, "stiff_vibrations_per_cm": [2168], "bonded_neighbours_Å": {"Ge52": "F83 1.77, Ge44 2.44, Ge45 2.45, Si49 2.46", "F83": "Ge52 1.77"}, "hirshfeld_charges_e": {"Ge52": 0.18, "F83": -0.26}, "gap_eV": {"r²SCAN+rVV10": 1.65, "HSE06-D3(BJ)": 2.04}, "band_edges_from_the_vacuum_eV": {"r²SCAN+rVV10": {"highest_filled": -5.38, "lowest_empty": -3.73}, "HSE06-D3(BJ)": {"highest_filled": -5.6, "lowest_empty": -3.56}}, "dipole_e_Å": -0.22}, {"state": "the leaving gas", "is": "a molecule of CH₂F", "stiff_vibrations_per_cm": [1448, 3121, 3285], "bonded_neighbours_Å": {"C80": "H82 1.08, H81 1.08, F84 1.34"}, "hirshfeld_charges_e": {"C80": 0.01}, "moments_muB": {"molecule": 1.0, "C80": 0.73, "F84": 0.11}, "homo_lumo_gap_eV": {"r²SCAN+rVV10": 3.51, "HSE06-D3(BJ)": 4.29}}]}, "structures": {"about": "Positions in Å of the reacting groups and the atoms that hold them, with the vacuum along +z. The minima and saddles are r²SCAN+rVV10's. The slab is periodic in its plane, so two bonded atoms may be printed a cell apart.", "the path's start": "Ge44 6.84 1.43 13.95; Ge45 9.63 4.22 13.87; Si49 6.05 5.09 15.12; Ge52 7.77 3.32 15.19; C80 10.79 1.87 18.77; H81 10.83 0.80 18.98; H82 10.70 2.50 19.66; F83 9.74 2.12 17.95; F84 11.93 2.23 18.11", "the saddle": "Ge44 6.83 1.41 13.94; Ge45 9.64 4.23 13.85; Si49 6.06 5.09 15.13; Ge52 7.78 3.33 15.15; C80 10.01 2.41 18.03; H81 9.82 1.36 18.16; H82 9.84 3.13 18.82; F83 8.68 2.84 16.92; F84 11.08 2.67 17.29", "the path's end": "Ge44 6.82 1.40 13.94; Ge45 9.66 4.25 13.86; Si49 6.04 5.11 15.12; Ge52 7.75 3.34 15.09; C80 11.03 2.74 17.67; H81 10.45 1.91 18.04; H82 11.10 3.70 18.17; F83 8.17 2.97 16.78; F84 11.10 2.82 16.33"}, "run_times": ["search for the step's paths with the learned potential PET-MAD and D3(BJ) (84 atoms): 3,706 s on 16 vCPUs (AMD EPYC).", "starts for a second search with the learned potential PET-MAD and D3(BJ) (84 atoms): 140 s on 8 vCPUs (Intel Xeon).", "searches for saddles and their ends with a learned potential, and not DFT (84 atoms): 37 s on one shared H100.", "single points on a second search's paths with the learned potential PET-MAD and D3(BJ) (84 atoms): 106 s on 4 vCPUs (AMD EPYC).", "search for the lowest product with the learned potential PET-MAD and D3(BJ) (84 atoms): 181 s on 16 vCPUs (AMD EPYC).", "first guesses at the step's saddles with the learned potential PET-MAD and D3(BJ) (84 atoms): 180 s on 16 vCPUs (Intel Xeon).", "relaxations with a learned potential, and not DFT (80 atoms): 6 s on one shared H100.", "checks of the proposed structures with the learned potential PET-MAD and D3(BJ) (84 atoms): 53 s on 8 vCPUs (AMD EPYC).", "single points of a molecule or a capped cluster in HSE06-D3(BJ), ωB97M-V, r²SCAN+rVV10, in a triple-zeta basis, in PySCF, 7 runs (4 to 18 atoms): 29 to 407 s each on 8 vCPUs (AMD EPYC, Intel Xeon).", "CCSD(T) of a molecule or a capped cluster in a triple-zeta basis, with MP2 in a quadruple-zeta one, in PySCF, 2 runs (13 to 14 atoms): 384 to 1,376 s each on 16 vCPUs (AMD EPYC).", "CCSD(T) of a molecule or a capped cluster in a triple-zeta basis, with MP2 in a quadruple-zeta one, in PySCF, 2 runs (4 to 5 atoms): 20 to 23 s each on 8 vCPUs (AMD EPYC, Intel Xeon).", "CCSD(T) of a molecule or a capped cluster in a triple-zeta basis, with MP2 in a quadruple-zeta one, in PySCF, 3 runs (18 atoms): 5,461 to 6,952 s each on 32 vCPUs (AMD EPYC, Intel Xeon)."]}